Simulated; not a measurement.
{"material": "P4₂/mnm MoO₂(100) on C2/m Ni₃Sn₄(100)", "family": "joints between two conductors", "design": {"substrate": "Ni3Sn4", "film": "MoO2 P4_2/mnm", "fit": 1}, "method": "One abrupt interface between two stoichiometric slabs in vacuum, at 0 K, with the film strained to the substrate. Indices are on the axes of each space group's standard setting. Each crystal was relaxed beforehand in r²SCAN+rVV10 in VASP. The learned potential PET-MAD ranked its faces and endings, and with D3 chose the arrangement, and but for magnetic metals and some other magnets set the film's thinning and inner displacements and each slab's far face, which DFT holds as they are. r²SCAN+rVV10 in our DFT code (PAW, 480 eV, dipole correction) relaxed up to 6 Å on each side of the interface, and the same atoms of each slab alone, for up to three pairs of endings. The values are those of the pair with the highest work of separation less the cost of its two cuts, which is the potential's less what the bare slabs gain in DFT. That pair's bare substrate is then looked up in a table, made once beforehand, of the slabs that this library's calculations relaxed for the same cut of that face. The lowest in the same cell and on the same k-mesh is taken, unless one on another mesh, or in a smaller cell that tiles this one, is clearly lower. Any with more paired anions is passed over. The table's slab is run as it stands, in this cell and on this k-mesh, and here it's 0.08 J/m² lower than the search's own. So the work of separation, the substrate's bare levels and the contact potential are that slab's. The bare film is the search's own, and may not be its lowest.", "check_against_measurements": {"summary": "The works were compared with published values for 30 pairs. The 6 pairs of solid elements, whose values rest on estimated surface energies, were 0.27 J/m² off (root mean square), but the 24 of a metal on a carbide, nitride or boride, mostly measured as liquid drops and then raised by 28% (the median by which the solid metals' calculated surface energies exceed their liquids' measured surface tensions), were 1.3 J/m² too high on average, and their differences hardly beat predicting none (1.15 against 1.26 J/m²). The work functions of 41 faces, nearly all of elements, were 0.31 eV off, and 0.11 eV too low on average. Works between other compounds, and the distance, are unchecked. About a fifth of the library was added after this comparison: most of its magnets, ordered alloys and semimetals, every crystal of over 24 atoms, and those with Pr, Nd or a noble gas.", "properties": {"work of separation": {"bar": "missed, with an error in a change of 1.18 J/m², against a bar of 0.45 and 1.44 for predicting no change", "least_change_taken_as_resolved": "1.45 J/m²"}, "contact potential": {"bar": "missed, with an error in a change of 0.41 eV, against a bar of 0.30 and 0.82 for predicting no change", "least_change_taken_as_resolved": "0.45 eV"}}}, "warnings": ["MoO₂ is taken to have no magnetic order, and so has no spin here, whether or not r²SCAN would give it a moment.", "Nothing tests how far the two crystals would react in time, or whether this interface could be grown. Other faces, endings or oxygen contents can give very different values."], "caution": "Some of these results are doubtful; see the notes after them.", "substrate": {"formula": "Ni3Sn4", "space_group": "C2/m", "lattice_lengths_A": [12.135, 4.041, 5.201], "face": "(100)", "cells_in_the_ending": 1, "outer_planes_before_relaxing": "Ni, Sn at 0.8 Å, Sn at 2.0 Å, Ni at 2.5 Å", "on_the_relaxed_bare_face": "each element's outermost atom lies at a depth of 0.0 Å for Ni and 0.3 Å for Sn", "bare_work_function_eV": 4.39}, "film": {"formula": "MoO2", "space_group": "P4_2/mnm", "lattice_lengths_A": [4.912, 4.912, 2.706], "face": "(100)", "cells_in_the_ending": 1, "outer_planes_before_relaxing": "O, Mo at 1.1 Å, O at 2.1 Å, O at 2.5 Å", "on_the_relaxed_bare_face": "each element's outermost atom lies at a depth of 0.0 Å for O and 1.4 Å for Mo", "note": "The lattice lengths are the unstrained crystal's, and the bare levels the strained film's.", "bare_work_function_eV": 6.37}, "fit": "8 cells of MoO₂(100) on 5 of Ni₃Sn₄(100), with [001] along [001], in 105.1 Å² and 190 atoms; the film is strained by +2.8% and −3.9% in the plane and −0.6% along its normal", "values": {"work_of_separation_J_per_m2": null, "shortest_distance_across_A": 1.77, "contact_potential_eV": 1.99}, "standard_errors": {}, "definitions": {"work_of_separation_J_per_m2": "The energy to part the interface into two relaxed slabs, with the film still strained.", "shortest_distance_across_A": "The shortest distance between an atom of the substrate and one of the film.", "contact_potential_eV": "The film's work function less the substrate's, on the bare faces that join."}, "search": ["Ni₃Sn₄ ends, before relaxing and in one cell of its face, in Ni, Sn at 0.8 Å, Sn at 2.0 Å, Ni at 2.5 Å", "MoO₂ ends, before relaxing and in one cell of its face, in O, Mo at 1.1 Å, O at 2.1 Å, O at 2.5 Å"], "other_endings": ["with Ni₃Sn₄ ending in Sn, Ni at 0.5 Å, Ni at 1.3 Å, Sn at 1.8 Å, the search's own cells rank 0.08 J/m² behind in the same DFT, and that pair was taken no further", "with Ni₃Sn₄ ending in Sn, Ni at 0.8 Å, Sn at 1.7 Å, Sn at 2.9 Å, the search's own cells rank 0.11 J/m² behind in the same DFT, and that pair was taken no further"], "bonding": "shortest distance across 1.77 Å (O–Ni, the film's atom first); contacts within 1.17 times their covalent radii and 0.7 Å of both atoms' shortest: O–Ni 4.8 per nm² at 1.77–1.93 Å, O–Sn 2.9 per nm² at 2.22–2.35 Å, Mo–Sn 1.0 per nm² at 3.17 Å", "structure": {"cell_A": [[0.0, 5.201, 0.0], [-20.203, 0.0, 0.0], [0.0, 0.0, 38.4]], "symbols": "Sn Sn Ni Ni Sn Sn Ni Sn Sn Ni Ni Sn Sn Ni Sn Sn Ni Ni Sn Sn Ni Sn Sn Ni Ni Sn Sn Ni Sn Sn Ni Ni Sn Sn Ni Sn Sn Ni Ni Sn Sn Ni Sn Sn Ni Ni Sn Sn Ni Sn Sn Ni Ni Sn Sn Ni Sn Sn Ni Ni Sn Sn Ni Sn Sn Ni Ni Sn Sn Ni O Mo O O Mo O O Mo O O Mo O O Mo O O Mo O O Mo O O Mo O O Mo O O Mo O O Mo O O Mo O O Mo O O Mo O O Mo O O Mo O O Mo O O Mo O O Mo O O Mo O O Mo O O Mo O O Mo O O Mo O O Mo O O Mo O O Mo O O Mo O O Mo O O Mo O O Mo O O Mo O O Mo O O Mo O O Mo O O Mo O O Mo O O Mo O O Mo O O Mo O", "substrate_atoms": 70, "positions_from_the_learned_potential_A": [[-14.14, 0.59, 7.05], [-16.17, 3.58, 7.98], [-16.17, 1.03, 8.77], [-14.14, 4.71, 9.5], [-14.14, 2.15, 9.95], [-16.16, 4.99, 11.12], [-14.14, 3.62, 11.99], [-12.14, 2.21, 12.83], [-14.23, 5.09, 14.02], [-14.21, 2.5, 14.55], [-12.14, 0.99, 15.19], [-16.22, 3.58, 15.97], [-14.22, 1.19, 16.93], [-16.3, 0.08, 17.84], [-10.1, 0.59, 7.05], [-12.13, 3.58, 7.98], [-12.13, 1.03, 8.77], [-10.1, 4.71, 9.5], [-10.1, 2.15, 9.95], [-12.12, 4.99, 11.12], [-10.1, 3.62, 11.99], [-8.04, 2.23, 12.86], [-10.07, 5.12, 13.97], [-10.09, 2.54, 14.5], [-7.96, 1.03, 15.24], [-12.16, 3.55, 15.83], [-10.0, 1.26, 16.81], [-12.08, 0.12, 17.49], [-6.06, 0.59, 7.05], [-8.09, 3.58, 7.98], [-8.08, 1.03, 8.77], [-6.06, 4.71, 9.5], [-6.06, 2.15, 9.95], [-8.08, 4.99, 11.12], [-6.06, 3.62, 11.99], [-4.05, 2.25, 12.82], [-6.02, 5.12, 13.97], [-5.99, 2.58, 14.65], [-3.98, 1.08, 15.14], [-8.05, 3.61, 15.89], [-5.78, 1.24, 16.97], [-7.91, 0.13, 17.63], [-2.02, 0.59, 7.05], [-4.04, 3.58, 7.98], [-4.04, 1.03, 8.77], [-2.02, 4.71, 9.5], [-2.02, 2.15, 9.95], [-4.04, 4.99, 11.12], [-2.02, 3.62, 11.99], [-20.19, 2.23, 12.82], [-2.0, 5.14, 13.96], [-2.0, 2.62, 14.43], [-0.06, 1.06, 15.22], [-4.02, 3.77, 15.94], [-2.04, 1.71, 16.81], [-3.62, 0.12, 17.93], [-18.19, 0.59, 7.05], [-0.0, 3.58, 7.98], [-0.0, 1.03, 8.77], [-18.18, 4.71, 9.5], [-18.19, 2.15, 9.95], [-0.0, 4.99, 11.12], [-18.18, 3.62, 11.99], [-16.2, 2.22, 12.88], [-18.2, 5.11, 14.02], [-18.22, 2.52, 14.59], [-16.27, 0.99, 15.36], [-20.14, 3.71, 15.93], [-18.48, 1.15, 17.08], [-0.57, 5.18, 17.93], [-15.87, 2.54, 31.35], [-16.01, 1.24, 29.97], [-12.15, 2.54, 29.09], [-14.58, 1.23, 28.79], [-13.53, 2.53, 27.57], [-12.42, 1.23, 26.53], [-14.96, 2.54, 26.3], [-16.03, 1.24, 25.17], [-12.09, 2.55, 24.07], [-14.58, 1.23, 23.77], [-13.54, 2.63, 22.76], [-12.47, 1.26, 21.67], [-14.92, 2.55, 21.22], [-16.04, 1.14, 20.29], [-11.07, 2.5, 18.95], [-10.82, 2.54, 31.35], [-10.96, 1.24, 29.97], [-7.1, 2.54, 29.09], [-9.53, 1.23, 28.79], [-8.48, 2.53, 27.57], [-7.37, 1.23, 26.53], [-9.9, 2.54, 26.3], [-10.98, 1.24, 25.17], [-7.01, 2.53, 24.09], [-9.57, 1.24, 23.83], [-8.39, 2.43, 22.79], [-7.27, 1.21, 21.61], [-9.69, 2.5, 21.24], [-11.04, 1.3, 20.48], [-6.19, 2.57, 18.94], [-5.76, 2.54, 31.35], [-5.91, 1.24, 29.97], [-2.05, 2.54, 29.09], [-4.48, 1.23, 28.79], [-3.43, 2.53, 27.57], [-2.32, 1.23, 26.53], [-4.85, 2.54, 26.3], [-5.93, 1.24, 25.17], [-1.97, 2.52, 24.05], [-4.53, 1.25, 23.81], [-3.4, 2.44, 22.72], [-2.29, 1.22, 21.53], [-4.78, 2.51, 21.16], [-5.94, 1.11, 20.28], [-1.27, 2.56, 18.98], [-0.71, 2.54, 31.35], [-0.86, 1.24, 29.97], [-17.2, 2.54, 29.09], [-19.63, 1.23, 28.79], [-18.58, 2.53, 27.57], [-17.48, 1.23, 26.53], [-20.01, 2.54, 26.3], [-0.88, 1.24, 25.17], [-17.14, 2.52, 24.07], [-19.69, 1.25, 23.82], [-18.55, 2.45, 22.75], [-17.4, 1.24, 21.6], [-19.96, 2.52, 21.17], [-0.89, 1.13, 20.27], [-16.37, 2.6, 19.02], [-15.87, 5.14, 31.35], [-16.01, 3.84, 29.97], [-12.15, 5.14, 29.09], [-14.58, 3.83, 28.79], [-13.53, 5.13, 27.57], [-12.42, 3.83, 26.53], [-14.96, 5.14, 26.3], [-16.03, 3.84, 25.17], [-12.07, 5.12, 24.07], [-14.65, 3.85, 23.83], [-13.5, 5.04, 22.78], [-12.4, 3.81, 21.61], [-14.84, 5.12, 21.27], [-16.14, 3.93, 20.39], [-11.7, 5.11, 19.23], [-10.82, 5.14, 31.35], [-10.96, 3.84, 29.97], [-7.1, 5.14, 29.09], [-9.53, 3.83, 28.79], [-8.48, 5.13, 27.57], [-7.37, 3.83, 26.53], [-9.9, 5.14, 26.3], [-10.98, 3.84, 25.17], [-7.02, 5.14, 24.08], [-9.5, 3.82, 23.77], [-8.42, 0.02, 22.77], [-7.35, 3.84, 21.68], [-9.87, 5.13, 21.3], [-10.99, 3.72, 20.43], [-7.17, 5.09, 19.25], [-5.76, 5.14, 31.35], [-5.91, 3.84, 29.97], [-2.05, 5.14, 29.09], [-4.48, 3.83, 28.79], [-3.43, 5.13, 27.57], [-2.32, 3.83, 26.53], [-4.85, 5.14, 26.3], [-5.93, 3.84, 25.17], [-1.97, 5.15, 24.06], [-4.46, 3.82, 23.75], [-3.38, 0.03, 22.75], [-2.34, 3.85, 21.63], [-4.79, 5.11, 21.32], [-6.01, 3.9, 20.36], [-2.1, 5.11, 19.1], [-0.71, 5.14, 31.35], [-0.86, 3.84, 29.97], [-17.2, 5.14, 29.09], [-19.63, 3.83, 28.79], [-18.58, 5.13, 27.57], [-17.48, 3.83, 26.53], [-20.01, 5.14, 26.3], [-0.88, 3.84, 25.17], [-17.13, 5.16, 24.08], [-19.62, 3.84, 23.76], [-18.54, 0.05, 22.77], [-17.48, 3.85, 21.7], [-19.92, 5.13, 21.29], [-0.95, 3.92, 20.34], [-17.35, 5.11, 19.32]], "relaxed_positions_A": [[-14.14, 0.59, 7.05], [-16.17, 3.58, 7.98], [-16.17, 1.03, 8.77], [-14.14, 4.71, 9.5], [-14.14, 2.15, 9.95], [-16.16, 4.99, 11.12], [-14.14, 3.62, 11.99], [-12.13, 2.2, 12.81], [-14.22, 5.15, 14.01], [-14.18, 2.58, 14.47], [-12.15, 1.04, 15.22], [-16.34, 3.64, 15.9], [-14.28, 1.45, 16.9], [-16.46, 0.27, 17.59], [-10.1, 0.59, 7.05], [-12.13, 3.58, 7.98], [-12.13, 1.03, 8.77], [-10.1, 4.71, 9.5], [-10.1, 2.15, 9.95], [-12.12, 4.99, 11.12], [-10.1, 3.62, 11.99], [-8.06, 2.23, 12.89], [-10.07, 5.14, 13.98], [-10.12, 2.56, 14.56], [-8.02, 1.07, 15.33], [-12.17, 3.61, 15.78], [-10.14, 1.27, 16.93], [-12.3, 0.12, 17.48], [-6.06, 0.59, 7.05], [-8.09, 3.58, 7.98], [-8.08, 1.03, 8.77], [-6.06, 4.71, 9.5], [-6.06, 2.15, 9.95], [-8.08, 4.99, 11.12], [-6.06, 3.62, 11.99], [-4.05, 2.24, 12.87], [-6.07, 5.15, 13.98], [-6.03, 2.6, 14.64], [-4.0, 1.1, 15.24], [-8.1, 3.64, 15.93], [-5.87, 1.26, 17.0], [-8.04, 0.15, 17.72], [-2.02, 0.59, 7.05], [-4.04, 3.58, 7.98], [-4.04, 1.03, 8.77], [-2.02, 4.71, 9.5], [-2.02, 2.15, 9.95], [-4.04, 4.99, 11.12], [-2.02, 3.62, 11.99], [-20.22, 2.23, 12.83], [-1.97, 5.14, 14.05], [-2.0, 2.6, 14.45], [-0.03, 1.07, 15.38], [-4.07, 3.77, 15.93], [-2.07, 1.87, 16.94], [-3.63, 0.11, 17.89], [-18.19, 0.59, 7.05], [-0.0, 3.58, 7.98], [-0.0, 1.03, 8.77], [-18.18, 4.71, 9.5], [-18.19, 2.15, 9.95], [-0.0, 4.99, 11.12], [-18.18, 3.62, 11.99], [-16.19, 2.23, 12.81], [-18.23, 5.18, 14.02], [-18.23, 2.58, 14.44], [-16.22, 1.08, 15.24], [-20.0, 3.64, 15.96], [-18.93, 1.01, 17.74], [-0.92, 4.94, 17.77], [-15.75, 2.47, 31.26], [-15.89, 1.17, 29.87], [-12.03, 2.47, 28.99], [-14.47, 1.17, 28.69], [-13.41, 2.47, 27.48], [-12.31, 1.17, 26.44], [-14.84, 2.47, 26.2], [-15.92, 1.17, 25.07], [-11.97, 2.48, 23.99], [-14.45, 1.16, 23.68], [-13.39, 2.55, 22.64], [-12.32, 1.13, 21.58], [-14.76, 2.47, 21.14], [-15.9, 1.06, 20.22], [-10.87, 2.41, 18.85], [-10.7, 2.47, 31.26], [-10.84, 1.17, 29.87], [-6.98, 2.47, 28.99], [-9.42, 1.17, 28.69], [-8.36, 2.47, 27.48], [-7.26, 1.17, 26.44], [-9.79, 2.47, 26.2], [-10.87, 1.17, 25.07], [-6.91, 2.46, 24.0], [-9.47, 1.18, 23.75], [-8.32, 2.37, 22.66], [-7.16, 1.16, 21.54], [-9.7, 2.44, 21.18], [-10.92, 1.08, 20.33], [-6.05, 2.48, 18.84], [-5.65, 2.47, 31.26], [-5.79, 1.17, 29.87], [-1.93, 2.47, 28.99], [-4.37, 1.17, 28.69], [-3.31, 2.47, 27.48], [-2.21, 1.17, 26.44], [-4.74, 2.47, 26.2], [-5.82, 1.17, 25.07], [-1.87, 2.46, 23.99], [-4.42, 1.18, 23.74], [-3.29, 2.37, 22.64], [-2.13, 1.18, 21.53], [-4.68, 2.44, 21.13], [-5.81, 1.03, 20.23], [-1.57, 2.45, 19.03], [-0.6, 2.47, 31.26], [-0.74, 1.17, 29.87], [-17.08, 2.47, 28.99], [-19.52, 1.17, 28.69], [-18.46, 2.47, 27.48], [-17.36, 1.17, 26.44], [-19.89, 2.47, 26.2], [-0.77, 1.17, 25.07], [-17.03, 2.45, 23.99], [-19.59, 1.18, 23.73], [-18.47, 2.37, 22.62], [-17.27, 1.17, 21.52], [-19.87, 2.44, 21.1], [-0.8, 0.99, 20.15], [-16.18, 2.56, 18.93], [-15.75, 5.07, 31.26], [-15.89, 3.77, 29.87], [-12.03, 5.07, 28.99], [-14.47, 3.77, 28.69], [-13.41, 5.07, 27.48], [-12.31, 3.77, 26.44], [-14.84, 5.07, 26.2], [-15.92, 3.77, 25.07], [-11.97, 5.05, 24.0], [-14.53, 3.75, 23.73], [-13.36, 4.95, 22.68], [-12.18, 3.75, 21.56], [-14.74, 5.03, 21.2], [-16.02, 3.85, 20.32], [-12.06, 4.98, 19.21], [-10.7, 5.07, 31.26], [-10.84, 3.77, 29.87], [-6.98, 5.07, 28.99], [-9.42, 3.77, 28.69], [-8.36, 5.07, 27.48], [-7.26, 3.77, 26.44], [-9.79, 5.07, 26.2], [-10.87, 3.77, 25.07], [-6.9, 5.08, 24.01], [-9.4, 3.77, 23.69], [-8.3, -0.03, 22.69], [-7.24, 3.78, 21.61], [-9.72, 5.09, 21.29], [-10.84, 3.85, 20.26], [-7.1, 5.02, 19.22], [-5.65, 5.07, 31.26], [-5.79, 3.77, 29.87], [-1.93, 5.07, 28.99], [-4.37, 3.77, 28.69], [-3.31, 5.07, 27.48], [-2.21, 3.77, 26.44], [-4.74, 5.07, 26.2], [-5.82, 3.77, 25.07], [-1.87, 5.08, 24.01], [-4.36, 3.77, 23.68], [-3.26, -0.03, 22.68], [-2.22, 3.8, 21.6], [-4.69, 5.04, 21.28], [-5.89, 3.85, 20.29], [-2.19, 5.03, 19.15], [-0.6, 5.07, 31.26], [-0.74, 3.77, 29.87], [-17.08, 5.07, 28.99], [-19.52, 3.77, 28.69], [-18.46, 5.07, 27.48], [-17.36, 3.77, 26.44], [-19.89, 5.07, 26.2], [-0.77, 3.77, 25.07], [-17.02, 5.09, 23.99], [-19.52, 3.76, 23.67], [-18.45, -0.03, 22.66], [-17.38, 3.79, 21.59], [-19.84, 5.03, 21.23], [-0.89, 3.83, 20.27], [-17.23, 5.08, 19.21]], "largest_force_eV_per_A": 0.205}, "notes_on_the_results": {"warnings": ["Alone, the slab of Ni₃Sn₄ has rearranged, moving an atom of Ni by 2.4 Å. Its bare levels are that slab's, and the work is measured against it.", "The method joins the film to the table's slab again only where under 0.5 J/m² of work is left, so this joined cell is the search's own, and may not be the lowest. A lower one would have a higher work, and could have another line-up and dipole.", "The comparison with measurements had each search's own bare slabs and joined cell, so it doesn't test a work that is found this way."], "why_null": "Values of work_of_separation_J_per_m2 that aren't known to be sound are left out."}, "run_times": ["structure search with the learned potential PET-MAD and D3 (190 atoms): 346 s on 16 vCPUs (Intel Xeon).", "r²SCAN+rVV10 relaxation of a slab in our DFT code, 7 runs (70 to 190 atoms): 218 to 3,155 s each on 16 vCPUs (AMD EPYC, Intel Xeon).", "r²SCAN+rVV10 single point of a slab in our DFT code, 3 runs (190 atoms): 316 to 423 s each on 60 vCPUs (Intel Xeon).", "r²SCAN+rVV10 single point of a slab in our DFT code, 4 runs (70 to 120 atoms): 85 to 103 s each on 16 vCPUs (AMD EPYC, Intel Xeon).", "r²SCAN+rVV10 single point of the table's slab in our DFT code (70 atoms): 93 s on 16 vCPUs (AMD EPYC)."]}